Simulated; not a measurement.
{"material": "Zn(0001) on NbC(001) (rock salt structure)", "family": "metal films on conducting carbides and nitrides", "design": {"metal": "Zn(0001)", "substrate": "NbC(001)"}, "interface": "Zn(0001) on NbC(001) (rock salt structure)", "metal_structure": "hcp", "model": "A clean film on a clean face, at 0 K. It is strained to a common cell with at least six of its atoms to a layer, and never to a smaller one or a multiple of that, even where the two lattices match, so it usually meets the face at many different sites. The work of adhesion is the work to part them, or twice the metal's surface energy if that is less. The contact angle follows from it by the Young–Dupré equation.", "method": "r²SCAN+rVV10 with PAW at 450 eV, in the DFT code. The learned potential PET-MAD searched for the face's reconstruction and the film's placing, and DFT relaxed the lowest that it found, with the ceramic's lower half held and the film's outer layers rigid. There is no dipole correction. Each material's crystal and surface energy, and an insulator's band edges, were calculated once beforehand, and aren't among this design's timed runs.", "check_against_measurements": {"summary": "The work of adhesion was compared with published wetting, mostly read at second hand (Samsonov 1980, Xiao 1996, Nicholas 1998, Frage 2002, and others). Nearly all is of liquid drops, whose works were divided by 0.78, the median ratio of the liquids' measured tensions to the calculated surface energies. Only six pairs on these crystals were scored, too few for a verdict. Changes between Ag, Cu, Co and Ni on TiN were 0.89 J/m² off, against 1.68 for predicting none. The one change of substrate was 2.7 J/m² off, against a single doubtful angle for Co on ZrN, so the least change is supported only for a change of metal. On TiN and TiC, Ag, Cu, Co and Sn came out 0.5 to 1.2 J/m² too high. Pairs that reacted in the laboratory or were disputed were left out, though some are allowed here, such as Co on TiC. The angle was not scored, and the height is unchecked. Those six are all on the rock salt structure. Two that were found later, Cu on Mo₂C and Ag on Ti₂SnC, were missed by 0.1 and 0.2 J/m². The second was calculated to wet fully, so its value is just twice silver's surface energy. The other structures are unchecked, as are films of Sb, Bi and compounds.", "properties": {"work of adhesion": {"bar": "missed, with an error in a change of 1.30 J/m² where at most 0.45 was allowed, on 4 independent changes where 8 were needed", "least_change_taken_as_resolved": "1.5 J/m²"}}}, "work_of_adhesion_J_per_m2": 1.15, "work_to_part_J_per_m2": 1.33, "work_to_part_before_sides_relax_J_per_m2": 1.82, "work_to_part_by_PET_MAD_J_per_m2": 1.1, "given_back_as_sides_relax_J_per_m2": {"film": 0.39, "ceramic": 0.1}, "contact_angle_degrees": 0, "metal_surface_energy_J_per_m2": 0.58, "ceramic_surface_energy_mean_of_both_faces_J_per_m2": 1.97, "first_layer_above_highest_ceramic_atom_angstrom": 2.57, "first_layer_to_nearest_ceramic_atom": {"Zn–Nb": {"least_angstrom": 2.85, "mean_angstrom": 3.04, "film_atoms": 14, "film_atoms_near_the_least": 14, "near_means_within_angstrom": 0.35}, "Zn–C": {"least_angstrom": 2.13, "mean_angstrom": 2.87, "film_atoms": 14, "film_atoms_near_the_least": 6, "near_means_within_angstrom": 0.35}}, "in_the_top_angstrom_of_a_cell_of_the_bare_face": "1 C and 1 Nb", "area_angstrom2": 80.1, "film_principal_strains": [-0.0129, -0.023], "angle_as_laid_between_film_shortest_in_plane_bond_and_face_shortest_repeat_degrees": 15.3, "k_mesh": [6, 2, 1], "structure_relaxed_by_PET_MAD": {"cell_angstrom": [[3.165, 3.165, 0.0], [-12.658, 12.658, 0.0], [0.0, 0.0, 27.896]], "elements": ["Nb", "Nb", "Nb", "Nb", "Nb", "Nb", "Nb", "Nb", "C", "C", "C", "C", "C", "C", "C", "C", "Nb", "Nb", "Nb", "Nb", "Nb", "Nb", "Nb", "Nb", "C", "C", "C", "C", "C", "C", "C", "C", "Nb", "Nb", "Nb", "Nb", "Nb", "Nb", "Nb", "Nb", "C", "C", "C", "C", "C", "C", "C", "C", "Nb", "Nb", "Nb", "Nb", "Nb", "Nb", "Nb", "Nb", "C", "C", "C", "C", "C", "C", "C", "C", "Zn", "Zn", "Zn", "Zn", "Zn", "Zn", "Zn", "Zn", "Zn", "Zn", "Zn", "Zn", "Zn", "Zn", "Zn", "Zn", "Zn", "Zn", "Zn", "Zn", "Zn", "Zn", "Zn", "Zn", "Zn", "Zn", "Zn", "Zn", "Zn", "Zn", "Zn", "Zn", "Zn", "Zn", "Zn", "Zn", "Zn", "Zn", "Zn", "Zn", "Zn", "Zn", "Zn", "Zn", "Zn", "Zn", "Zn", "Zn", "Zn", "Zn", "Zn", "Zn", "Zn", "Zn", "Zn", "Zn"], "positions_angstrom": [[-7.912, 11.076, 5.676], [-7.912, 14.24, 5.676], [-4.747, 7.911, 5.676], [-4.747, 11.076, 5.676], [-1.583, 4.746, 5.676], [-1.583, 7.911, 5.676], [1.582, 1.582, 5.676], [1.582, 4.746, 5.676], [-9.494, 12.657, 5.5], [-9.494, 15.822, 5.5], [-6.33, 9.492, 5.5], [-6.33, 12.657, 5.5], [-3.165, 6.328, 5.5], [-3.165, 9.492, 5.5], [-0.001, 3.163, 5.5], [-0.001, 6.328, 5.5], [-9.494, 9.494, 7.774], [-9.494, 12.658, 7.774], [-6.329, 6.329, 7.774], [-6.329, 9.494, 7.774], [-3.164, 3.164, 7.774], [-3.164, 6.329, 7.774], [0.0, 0.0, 7.774], [-0.0, 3.164, 7.774], [-7.911, 11.076, 7.774], [-11.076, 11.076, 7.774], [-4.747, 7.911, 7.774], [-7.911, 7.911, 7.774], [-1.582, 4.747, 7.774], [-4.747, 4.747, 7.774], [1.582, 1.582, 7.774], [-1.582, 1.582, 7.774], [-7.908, 11.075, 9.999], [-11.081, 11.082, 10.004], [-4.737, 7.911, 9.995], [-7.913, 7.909, 9.982], [-1.585, 4.749, 9.981], [-4.749, 4.755, 9.993], [1.588, 1.58, 10.003], [-1.58, 1.587, 10.002], [-9.492, 12.655, 10.042], [-0.001, 0.002, 10.042], [-6.329, 9.488, 10.0], [-9.495, 9.494, 10.052], [-3.162, 6.33, 10.044], [-6.326, 6.332, 10.045], [0.003, 3.165, 10.053], [-3.168, 3.165, 9.999], [-9.493, 9.49, 12.188], [-9.476, 12.639, 12.169], [-6.316, 6.328, 12.178], [-6.328, 9.484, 12.114], [-3.18, 3.173, 12.111], [-3.172, 6.345, 12.179], [-12.682, 12.686, 12.174], [-0.003, 3.174, 12.187], [-7.91, 11.068, 12.319], [-7.911, 14.236, 12.286], [-4.741, 7.916, 12.311], [-4.749, 11.064, 12.233], [-1.595, 4.747, 12.228], [-1.583, 7.919, 12.304], [-11.083, 14.246, 12.282], [1.574, 4.759, 12.326], [-4.689, 11.052, 14.319], [-1.94, 11.442, 14.397], [-6.441, 12.795, 15.406], [-4.262, 13.763, 14.413], [-8.136, 14.478, 14.366], [-5.934, 15.453, 15.409], [-9.855, 16.249, 15.378], [-7.67, 17.202, 14.357], [-11.563, 17.911, 14.424], [-9.354, 18.905, 15.429], [-13.888, 20.213, 14.388], [-11.093, 20.637, 14.312], [-15.561, 21.945, 15.43], [-12.85, 22.388, 15.418], [-4.664, 12.438, 17.39], [-2.194, 13.121, 16.74], [-6.516, 14.245, 17.683], [-3.973, 14.872, 17.689], [-8.309, 16.063, 17.508], [-5.851, 16.768, 17.674], [-10.207, 17.93, 17.688], [-7.683, 18.562, 17.636], [-11.957, 19.725, 16.716], [-9.509, 20.44, 17.635], [-13.742, 21.465, 17.674], [-11.241, 22.172, 17.595], [-2.944, 10.703, 17.706], [-13.12, 24.007, 17.684], [-4.362, 11.022, 20.026], [-1.876, 11.7, 20.026], [-6.17, 12.83, 20.026], [-3.684, 13.508, 20.026], [-7.979, 14.638, 20.026], [-5.492, 15.316, 20.026], [-9.787, 16.447, 20.026], [-7.3, 17.125, 20.026], [-11.595, 18.255, 20.026], [-9.109, 18.933, 20.026], [-13.404, 20.063, 20.026], [-10.917, 20.741, 20.026], [-15.212, 21.872, 20.026], [-12.725, 22.55, 20.026], [-4.739, 12.453, 22.396], [-2.252, 13.131, 22.396], [-6.547, 14.262, 22.396], [-4.061, 14.94, 22.396], [-8.355, 16.07, 22.396], [-5.869, 16.748, 22.396], [-10.164, 17.878, 22.396], [-7.677, 18.556, 22.396], [-11.972, 19.686, 22.396], [-9.486, 20.365, 22.396], [-13.78, 21.495, 22.396], [-11.294, 22.173, 22.396], [-2.93, 10.645, 22.396], [-13.102, 23.981, 22.396]]}, "structure_relaxed_by_DFT": {"cell_angstrom": [[3.165, 3.165, 0.0], [-12.658, 12.658, 0.0], [0.0, 0.0, 27.896]], "elements": ["Nb", "Nb", "Nb", "Nb", "Nb", "Nb", "Nb", "Nb", "C", "C", "C", "C", "C", "C", "C", "C", "Nb", "Nb", "Nb", "Nb", "Nb", "Nb", "Nb", "Nb", "C", "C", "C", "C", "C", "C", "C", "C", "Nb", "Nb", "Nb", "Nb", "Nb", "Nb", "Nb", "Nb", "C", "C", "C", "C", "C", "C", "C", "C", "Nb", "Nb", "Nb", "Nb", "Nb", "Nb", "Nb", "Nb", "C", "C", "C", "C", "C", "C", "C", "C", "Zn", "Zn", "Zn", "Zn", "Zn", "Zn", "Zn", "Zn", "Zn", "Zn", "Zn", "Zn", "Zn", "Zn", "Zn", "Zn", "Zn", "Zn", "Zn", "Zn", "Zn", "Zn", "Zn", "Zn", "Zn", "Zn", "Zn", "Zn", "Zn", "Zn", "Zn", "Zn", "Zn", "Zn", "Zn", "Zn", "Zn", "Zn", "Zn", "Zn", "Zn", "Zn", "Zn", "Zn", "Zn", "Zn", "Zn", "Zn", "Zn", "Zn", "Zn", "Zn", "Zn", "Zn", "Zn", "Zn"], "positions_angstrom": [[-7.912, 11.076, 5.676], [-7.912, 14.24, 5.676], [-4.747, 7.911, 5.676], [-4.747, 11.076, 5.676], [-1.583, 4.746, 5.676], [-1.583, 7.911, 5.676], [1.582, 1.582, 5.676], [1.582, 4.746, 5.676], [-9.494, 12.657, 5.5], [-9.494, 15.822, 5.5], [-6.33, 9.492, 5.5], [-6.33, 12.657, 5.5], [-3.165, 6.328, 5.5], [-3.165, 9.492, 5.5], [-0.001, 3.163, 5.5], [-0.001, 6.328, 5.5], [-9.494, 9.494, 7.774], [-9.494, 12.658, 7.774], [-6.329, 6.329, 7.774], [-6.329, 9.494, 7.774], [-3.164, 3.164, 7.774], [-3.164, 6.329, 7.774], [0.0, 0.0, 7.774], [0.0, 3.164, 7.774], [-7.911, 11.076, 7.774], [-11.076, 11.076, 7.774], [-4.747, 7.911, 7.774], [-7.911, 7.911, 7.774], [-1.582, 4.747, 7.774], [-4.747, 4.747, 7.774], [1.582, 1.582, 7.774], [-1.582, 1.582, 7.774], [-7.911, 11.081, 9.955], [-11.074, 11.08, 9.975], [-4.747, 7.904, 9.981], [-7.913, 7.913, 9.971], [-1.582, 4.75, 9.97], [-4.742, 4.75, 9.981], [1.582, 1.582, 9.976], [-1.575, 1.574, 9.959], [-9.494, 12.664, 10.026], [0.006, -0.006, 10.032], [-6.326, 9.492, 10.02], [-9.491, 9.497, 10.045], [-3.156, 6.329, 10.049], [-6.336, 6.33, 10.047], [-0.001, 3.167, 10.047], [-3.16, 3.164, 10.015], [-9.49, 9.497, 12.144], [-9.467, 12.638, 12.145], [-6.333, 6.334, 12.158], [-6.359, 9.529, 12.135], [-3.126, 3.133, 12.134], [-3.152, 6.322, 12.159], [-12.676, 12.682, 12.151], [0.005, 3.166, 12.147], [-7.915, 11.082, 12.232], [-7.907, 14.24, 12.224], [-4.746, 7.909, 12.263], [-4.751, 11.083, 12.218], [-1.572, 4.74, 12.212], [-1.578, 7.909, 12.269], [-11.073, 14.241, 12.23], [1.59, 4.741, 12.252], [-4.674, 10.97, 14.346], [-1.973, 11.437, 14.407], [-6.405, 12.688, 15.244], [-3.877, 13.319, 15.126], [-8.115, 14.418, 14.353], [-5.793, 15.244, 15.15], [-9.99, 16.276, 15.184], [-7.685, 17.15, 14.36], [-11.9, 18.19, 14.999], [-9.403, 18.855, 15.246], [-13.837, 20.141, 14.428], [-11.147, 20.622, 14.348], [-15.554, 21.846, 15.273], [-12.928, 22.391, 15.276], [-4.981, 12.33, 17.501], [-2.494, 13.018, 17.547], [-6.829, 14.171, 17.475], [-4.328, 14.827, 17.423], [-8.608, 15.955, 17.53], [-6.138, 16.652, 17.519], [-10.443, 17.766, 17.411], [-7.928, 18.425, 17.477], [-12.235, 19.581, 17.524], [-9.766, 20.276, 17.488], [-14.033, 21.353, 17.45], [-11.536, 22.046, 17.517], [-3.203, 10.551, 17.531], [-13.386, 23.874, 17.468], [-4.624, 10.907, 19.887], [-2.138, 11.585, 19.887], [-6.432, 12.715, 19.887], [-3.946, 13.393, 19.887], [-8.241, 14.523, 19.887], [-5.754, 15.201, 19.887], [-10.049, 16.332, 19.887], [-7.563, 17.01, 19.887], [-11.857, 18.14, 19.887], [-9.371, 18.818, 19.887], [-13.666, 19.948, 19.887], [-11.179, 20.626, 19.887], [-15.474, 21.756, 19.887], [-12.988, 22.435, 19.887], [-5.001, 12.338, 22.258], [-2.514, 13.016, 22.258], [-6.809, 14.146, 22.258], [-4.323, 14.825, 22.258], [-8.618, 15.955, 22.258], [-6.131, 16.633, 22.258], [-10.426, 17.763, 22.258], [-7.939, 18.441, 22.258], [-12.234, 19.571, 22.258], [-9.748, 20.25, 22.258], [-14.042, 21.38, 22.258], [-11.556, 22.058, 22.258], [-3.193, 10.53, 22.258], [-13.364, 23.866, 22.258]]}, "work_of_adhesion_is_capped": "The calculated work to part is larger than the metal's own work of cohesion, so the work of adhesion is the latter. The work to part is the interface's, and a margin of under about 0.1 J/m² doesn't settle which would break first.", "run_times": ["search of a film's placings with PET-MAD (120 atoms): 98 s on 16 vCPUs (AMD EPYC).", "r²SCAN+rVV10 relaxation of a slab, 5 runs (56 to 120 atoms): 70 to 1,304 s each on 16 vCPUs (AMD EPYC, Intel Xeon)."]}